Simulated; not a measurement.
{"formula": "Nb3VMn8", "space_group": "P1", "property": "electric field gradients and quadrupole couplings", "method": {"name": "r²SCAN", "program": "dft", "known_error": "In our tests on 74 crystals, none a known magnet or with a U, 83 quadrupole couplings lay typically 10% from the measured ones, but small ones can be far off, and in four salts with nearly degenerate d orbitals Fe's Mössbauer splittings were mostly 1.6 to 3 times too large."}, "notes": ["The gradients are for atoms at rest. Vzz is the tensor's principal value of largest size. A coupling is the size of eQVzz/h, for the isotope's tabulated quadrupole moment Q (Stone, IAEA, INDC(NDS)-0833, 2021). A site's number counts its element's sites in the structure's order.", "The gradients are those of the magnetic state, whose order, uneven filling of the orbitals or slight distortion can give a site a gradient or an asymmetry that the structure's symmetry forbids. Where it makes a site's atoms differ, the largest is given. An NQR line leaves out the hyperfine field of that order, which would split it.", "The remaining notes are on the crystal's structure and ground state.", "A non-collinear magnetic order, of which none was calculated, may be lower.", "r²SCAN can give a metal moments that are too large, or that the real one lacks, and can choose the wrong order.", "r²SCAN's large moments on Mn made several metals' volumes over 5% too large in our tests."], "caution": "Some of these results are doubtful; see the notes after them.", "values": {"sites": {"Nb1": {"Vzz_1e21_V_per_m2": -3.28, "asymmetry": 0.07, "Vzz_axis": "at 23° to its shortest bond (to Mn)", "isotope": "93Nb", "quadrupole_coupling_size_MHz": 25.4, "highest_NQR_line_MHz": 4.23}, "Nb2": {"Vzz_1e21_V_per_m2": 1.96, "asymmetry": 0.92, "Vzz_axis": "at 56° to its shortest bond (to Mn)", "isotope": "93Nb", "quadrupole_coupling_size_MHz": 15.2, "highest_NQR_line_MHz": 2.35}, "Nb3": {"Vzz_1e21_V_per_m2": -1.65, "asymmetry": 0.62, "Vzz_axis": "at 50° to its shortest bond (to Mn)", "isotope": "93Nb", "quadrupole_coupling_size_MHz": 12.8, "highest_NQR_line_MHz": 2.06}, "V": {"Vzz_1e21_V_per_m2": -1.89, "asymmetry": 0.23, "isotope": "51V", "quadrupole_coupling_size_MHz": 2.37, "highest_NQR_line_MHz": 0.505}, "Mn1": {"Vzz_1e21_V_per_m2": 1.25, "asymmetry": 0.47, "isotope": "55Mn", "quadrupole_coupling_size_MHz": 9.99, "highest_NQR_line_MHz": 2.88}, "Mn2": {"Vzz_1e21_V_per_m2": 0.85, "asymmetry": 0.98, "isotope": "55Mn", "quadrupole_coupling_size_MHz": 6.75, "highest_NQR_line_MHz": 1.79}, "Mn3": {"Vzz_1e21_V_per_m2": 1.03, "asymmetry": 0.15, "isotope": "55Mn", "quadrupole_coupling_size_MHz": 8.22, "highest_NQR_line_MHz": 2.46}, "Mn4": {"Vzz_1e21_V_per_m2": 1.56, "asymmetry": 0.53, "isotope": "55Mn", "quadrupole_coupling_size_MHz": 12.4, "highest_NQR_line_MHz": 3.55}, "Mn5": {"Vzz_1e21_V_per_m2": -0.84, "asymmetry": 0.72, "isotope": "55Mn", "quadrupole_coupling_size_MHz": 6.67, "highest_NQR_line_MHz": 1.85}, "Mn6": {"Vzz_1e21_V_per_m2": -0.91, "asymmetry": 0.8, "isotope": "55Mn", "quadrupole_coupling_size_MHz": 7.3, "highest_NQR_line_MHz": 1.99}, "Mn7": {"Vzz_1e21_V_per_m2": 0.86, "asymmetry": 0.92, "isotope": "55Mn", "quadrupole_coupling_size_MHz": 6.85, "highest_NQR_line_MHz": 1.84}, "Mn8": {"Vzz_1e21_V_per_m2": -0.94, "asymmetry": 0.64, "isotope": "55Mn", "quadrupole_coupling_size_MHz": 7.49, "highest_NQR_line_MHz": 2.1}}}, "structure": {"cell": {"a": 4.976, "b": 4.981, "c": 8.506, "alpha": 73.84, "beta": 74.32, "gamma": 60.34}, "sites": [["Nb", "1a", 0, 0, 0], ["Nb", "1a", 0.1167, 0.1256, 0.6221], ["Nb", "1a", 0.5105, 0.4535, 0.4933], ["V", "1a", 0.6319, 0.5725, 0.1193], ["Mn", "1a", 0.0505, 0.5332, 0.3019], ["Mn", "1a", 0.0634, 0.5548, 0.8113], ["Mn", "1a", 0.0767, 0.0157, 0.3097], ["Mn", "1a", 0.3154, 0.2889, 0.0607], ["Mn", "1a", 0.5476, 0.5651, 0.8063], ["Mn", "1a", 0.5618, 0.0234, 0.3098], ["Mn", "1a", 0.575, 0.0449, 0.815], ["Mn", "1a", 0.8166, 0.7873, 0.5595]], "relaxed_in": "r²SCAN", "starting_structure": "a calculated one from the Alexandria database"}, "ground_state": {"method": "r²SCAN", "program": "dft", "energy_above_hull_meV_per_atom": 70, "magnetic_order": "antiferromagnetic"}, "notes_on_the_results": {"notes": ["By Löwdin's projections, Nb1's d orbitals hold 4.55 electrons, and dxy + dx²−y² − (dxz + dyz)/2 − dz² is −0.09, with z along the axis of Vzz; Nb2's d orbitals hold 4.50 electrons, and dxy + dx²−y² − (dxz + dyz)/2 − dz² is +0.06, with z along the axis of Vzz; Nb3's d orbitals hold 4.52 electrons, and dxy + dx²−y² − (dxz + dyz)/2 − dz² is −0.03, with z along the axis of Vzz. These counts move charge from anions to cations, so they compare only between sites with like neighbours, and to about 0.03 electron. A positive imbalance makes Vzz more positive, but uneven p orbitals, which aren't counted, often outweigh it.", "At V, Mn1, Mn2, Mn3, Mn4, Mn5, Mn6, Mn7 and Mn8, a coarser mesh of k-points may change the gradient by up to a quarter, or by 0.04 × 10²¹ V/m² where it is small.", "Where the asymmetry is near 1, Vzz's sign and axis say little.", "The remaining notes are on the crystal's structure and ground state.", "The crystal's relaxation began in space group R3m with 12 atoms in the primitive cell, and didn't keep that symmetry."]}, "run_times": {"this_property": ["r²SCAN single point with electric field gradients (24 atoms, 588 k-points, spin-polarised): 8.4 min on 32 vCPUs (AMD EPYC).", "r²SCAN single point with electric field gradients (24 atoms, 250 k-points, spin-polarised): 3.3 min on 16 vCPUs (AMD EPYC).", "r²SCAN single point (24 atoms, 250 k-points, spin-polarised): 2.5 min on 16 vCPUs (AMD EPYC).", "Together these used 6.0 vCPU-hours."]}}